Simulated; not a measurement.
{"material": "amorphous SiO₂/largely crystalline HfO₂ with an oxide layer of 75% Ti and 25% Ge", "family": "dipole layers between amorphous silica and largely crystalline hafnia", "design": {"dopant": "Ti", "codopant": "Ge", "share": 25}, "added_cations_1e14_per_cm2": {"Ge": 1.81, "Ti": 5.44}, "method": "Learned potentials made this structure. NEP89 quenched the two films, and PET-MAD relaxed them, and then, with every mass set to 25 u, melted the middle of the stack at 5000 K, held it at 3200 K for 4.5 ps, cooled it to 1400 K in 9 ps and then to 100 K, and relaxed it. r²SCAN at 500 eV (PAW, Γ point, dipole correction) then relaxed it for up to 12 steps, towards 0.12 eV/Å. Atoms tagged 0 stayed where the potentials put them, and those tagged 2 moved as one body. The undoped stacks' and crystalline oxides' values were calculated beforehand in the DFT code, with the same PAW files. A threshold shift is the vacuum step of a blank, which is the same stack with a layer of HfO₂, less this stack's.", "check_against_measurements": "This method missed its check: for six elements, differences between mean shifts were 0.32 V off, where 0.25 was allowed and predicting no change gives 0.44. That supports a large change's direction, and not its size. The other quantities are unchecked. No measured shift was compared for Ge. Measured with Ti alone, in other stacks: about +0.25 V for 1 nm of its oxide (Maeng et al., Applied Physics Letters 96, 082905, 2010).", "limits": "There is no silicon channel, gate metal or fixed charge, and the layer was put at the interface by hand. The potentials have no explicit long-range electrostatics. PET-MAD's energies favour large dipoles more than r²SCAN's do, so it probably exaggerates differences between layers. The slab's free faces can set its gap. The melt's height is fixed by an assumed volume for each oxide, which the added thickness mostly repeats.", "note": "This is one small glass. Its step scatters from glass to glass by 0.6 to 1.2 V, depending on the layer, so only the mean of many is a prediction. A state's shares are as the DFT code divides it among the atoms, and another division would give other shares.", "zero_of_the_shifts": "The blank only adds HfO₂ to HfO₂, which should shift nothing, yet its vacuum step lies 0.26 ± 0.05 V from that of the stack with no layer, for an unknown cause. So the zero of these shifts is unsure by about that much, and those from the blank were mostly more negative than the measured ones. This layer's mean shift is negative from the blank and positive from the stack with no layer, so the calculation doesn't show which way it moves a threshold.", "threshold_shift_of_all_cells_V": {"mean": -0.078, "standard_error": 0.054, "cells": 124, "mean_from_the_stack_with_no_layer": 0.187}, "r2SCAN": {"vacuum_step_hafnia_less_silica_eV": -2.393, "slab_gap_eV": 3.882, "highest_filled_state_shares": {"O": 0.95, "Si": 0.02, "Hf": 0.02, "Ti": 0.01, "Ge": 0.0}, "lowest_empty_state_shares": {"O": 0.19, "Si": 0.01, "Hf": 0.01, "Ti": 0.79, "Ge": 0.0}, "threshold_shift_V": 0.449, "largest_force_left_eV_per_angstrom": 0.101, "dopants": {"Ge": {"effective_coordination_number": 4.84, "oxygen_bond_angstrom": 1.813, "share_of_its_oxygens_on_Si": 0.1, "share_of_its_oxygens_on_Hf": 0.8}, "Ti": {"effective_coordination_number": 3.96, "oxygen_bond_angstrom": 1.828, "share_of_its_oxygens_on_Si": 0.64, "share_of_its_oxygens_on_Hf": 0.23}}, "Si_O_Si_bridges": 39, "oxygens_on_one_Si": 18, "O_O_bonds": 0}, "structure_from_the_learned_potentials": {"cell_angstrom": [10.5, 10.5, 29.0], "elements": "O O O O O Si Si O Si Si Si Si O O O O O O Si O O O Si O Si Si O Si Si O O O O O O Si O O O O Si O O O O Si Si Si O O O Si Si Si O O O O O O O Si O O O Si O O Si Si O O Hf Hf O Hf Hf O Hf O O O O O Hf O O O O Hf O O Hf Hf Hf Hf Hf O Hf O O Hf Hf O O O O O O O O Hf O O Hf O Hf O O O O O Hf O O Hf O O O O O Hf O O O O Hf O Hf O O O Hf O Ti O Ti Ti O Ti O O O O Ge O O O Ge Ti O O Ti O O O O O", "tags": "111000101010110100111100010011000101110011101011010100111101110001110000212121122211121111122121111122212111222222222221211111122122211121121222111111111111111111111111", "positions_angstrom": [[7.445, 0.566, 9.902], [1.361, 7.797, 9.781], [8.049, 6.794, 12.026], [3.056, 2.138, 5.256], [9.836, 2.84, 7.549], [6.588, 8.017, 8.506], [9.614, 6.923, 12.382], [6.633, 6.939, 7.302], [2.84, 8.232, 9.302], [5.746, 5.693, 6.814], [5.905, 3.425, 11.214], [9.728, 3.36, 5.994], [9.516, 9.536, 10.286], [3.842, 9.948, 18.463], [7.892, 8.933, 8.351], [7.61, 10.163, 15.24], [4.562, 0.267, 6.423], [6.863, 2.815, 7.489], [6.696, 6.373, 11.259], [10.016, 0.588, 14.71], [6.785, 2.247, 11.896], [6.516, 7.272, 9.929], [1.737, 2.535, 6.09], [1.404, 1.349, 7.166], [3.181, 6.99, 6.669], [0.975, 6.215, 9.953], [0.522, 5.616, 8.498], [4.098, 9.515, 7.29], [9.621, 9.901, 11.862], [4.554, 6.727, 15.402], [2.936, 9.624, 8.442], [5.341, 8.984, 8.179], [10.031, 4.957, 6.12], [2.703, 0.338, 11.114], [1.696, 6.51, 6.268], [1.361, 1.265, 11.076], [3.826, 8.335, 10.568], [1.782, 2.706, 11.667], [3.284, 7.019, 8.304], [5.412, 4.876, 8.175], [2.401, 9.08, 14.572], [0.672, 1.566, 9.63], [6.752, 4.778, 10.936], [1.871, 3.975, 6.858], [5.504, 6.638, 12.327], [6.883, 3.196, 5.894], [0.98, 1.1, 15.167], [8.651, 0.877, 15.517], [3.531, 8.483, 6.167], [4.522, 3.782, 11.964], [0.426, 2.668, 5.134], [4.365, 7.944, 16.451], [5.512, 3.273, 8.289], [0.095, 1.511, 8.121], [10.359, 6.196, 11.124], [8.195, 0.024, 12.341], [2.239, 5.336, 10.485], [9.01, 0.88, 17.072], [6.562, 4.777, 5.765], [8.07, 2.327, 15.126], [3.752, 3.236, 15.266], [8.56, 10.142, 9.145], [9.449, 0.382, 8.024], [4.343, 6.039, 6.089], [8.344, 2.953, 5.286], [6.982, 0.683, 11.479], [5.46, 2.78, 9.791], [5.595, 10.384, 11.75], [0.892, 5.282, 6.96], [4.426, 1.811, 6.047], [4.299, 2.592, 7.47], [5.72, 2.302, 5.199], [7.388, 1.814, 23.436], [9.175, 5.405, 18.384], [2.136, 0.67, 23.855], [0.352, 8.077, 19.689], [3.888, 1.82, 23.436], [7.738, 9.256, 18.099], [1.953, 0.374, 18.492], [2.132, 5.924, 23.863], [0.385, 3.073, 21.857], [9.136, 8.363, 23.805], [9.167, 5.275, 16.3], [0.265, 6.762, 18.015], [3.795, 3.0, 19.681], [5.64, 0.67, 23.859], [3.721, 4.586, 18.35], [2.21, 1.765, 19.964], [0.273, 9.498, 18.279], [7.29, 2.827, 19.722], [7.923, 3.726, 18.045], [0.383, 5.599, 22.049], [3.883, 7.074, 23.433], [0.48, 2.983, 19.838], [9.136, 9.731, 22.327], [7.633, 4.016, 15.934], [7.398, 7.965, 19.732], [9.124, 4.022, 20.205], [5.475, 5.59, 18.455], [9.118, 6.857, 19.93], [9.133, 5.922, 23.866], [0.385, 1.816, 23.436], [5.637, 9.735, 22.33], [5.68, 1.276, 16.704], [5.635, 5.926, 23.863], [2.059, 9.468, 20.2], [7.002, 7.554, 14.728], [2.097, 4.316, 20.217], [7.388, 0.348, 22.038], [5.635, 3.112, 23.81], [9.136, 3.108, 23.819], [2.135, 9.737, 22.327], [2.132, 8.365, 23.799], [0.384, 8.325, 21.846], [7.386, 7.071, 23.435], [0.384, 0.352, 22.041], [9.135, 4.481, 22.344], [7.395, 3.071, 21.857], [5.632, 8.366, 23.805], [10.38, 1.242, 19.241], [3.886, 8.326, 21.847], [1.349, 0.906, 16.714], [1.944, 5.567, 18.269], [2.176, 7.011, 19.713], [5.452, 1.804, 19.506], [5.898, 0.088, 18.318], [1.993, 0.134, 14.349], [7.39, 8.32, 21.849], [3.884, 5.598, 22.05], [5.754, 9.456, 20.126], [3.889, 0.352, 22.043], [5.635, 4.486, 22.341], [2.137, 3.111, 23.811], [1.064, 2.694, 14.819], [0.425, 4.2, 18.263], [5.721, 4.282, 20.056], [0.384, 7.073, 23.433], [5.733, 4.051, 16.914], [3.833, 8.324, 19.72], [9.134, 0.665, 23.857], [9.112, 9.423, 20.193], [7.387, 5.598, 22.049], [2.132, 4.484, 22.34], [3.887, 3.074, 21.854], [3.918, 9.66, 11.766], [7.313, 6.438, 18.132], [10.495, 6.771, 15.481], [2.759, 4.207, 11.801], [1.666, 5.441, 16.162], [5.835, 6.371, 14.113], [6.649, 4.825, 14.416], [7.696, 0.964, 19.219], [5.51, 6.997, 19.904], [2.317, 4.917, 13.391], [9.19, 0.022, 18.612], [5.717, 8.741, 16.891], [0.272, 0.523, 12.009], [3.398, 2.143, 17.836], [4.613, 2.645, 16.651], [7.586, 8.594, 16.073], [3.929, 7.126, 17.84], [9.984, 8.501, 12.571], [2.183, 4.099, 14.984], [3.286, 9.009, 15.945], [1.244, 7.982, 14.851], [9.304, 7.992, 16.045], [9.962, 6.231, 13.813], [3.368, 8.826, 13.29]]}, "structure_after_r2SCAN": {"cell_angstrom": [10.5, 10.5, 29.0], "elements": "O O O O O Si Si O Si Si Si Si O O O O O O Si O O O Si O Si Si O Si Si O O O O O O Si O O O O Si O O O O Si Si Si O O O Si Si Si O O O O O O O Si O O O Si O O Si Si O O Hf Hf O Hf Hf O Hf O O O O O Hf O O O O Hf O O Hf Hf Hf Hf Hf O Hf O O Hf Hf O O O O O O O O Hf O O Hf O Hf O O O O O Hf O O Hf O O O O O Hf O O O O Hf O Hf O O O Hf O Ti O Ti Ti O Ti O O O O Ge O O O Ge Ti O O Ti O O O O O", "tags": "111000101010110100111100010011000101110011101011010100111101110001110000212121122211121111122121111122212111222222222221211111122122211121121222111111111111111111111111", "positions_angstrom": [[7.418, 0.591, 9.886], [1.331, 7.812, 9.749], [8.05, 6.865, 12.067], [3.056, 2.138, 5.256], [9.836, 2.84, 7.549], [6.588, 8.017, 8.506], [9.62, 7.013, 12.403], [6.633, 6.939, 7.302], [2.821, 8.235, 9.297], [5.746, 5.693, 6.814], [5.868, 3.474, 11.24], [9.728, 3.36, 5.994], [9.5, 9.586, 10.287], [3.787, 10.376, 18.586], [7.892, 8.933, 8.351], [7.579, 10.65, 15.355], [4.562, 0.267, 6.423], [6.863, 2.815, 7.489], [6.677, 6.453, 11.317], [9.998, 0.992, 14.815], [6.762, 2.288, 11.899], [6.52, 7.298, 9.947], [1.737, 2.535, 6.09], [1.404, 1.349, 7.166], [3.181, 6.99, 6.669], [0.951, 6.236, 9.952], [0.522, 5.616, 8.498], [4.098, 9.515, 7.29], [9.586, 9.974, 11.853], [4.57, 7.094, 15.538], [2.936, 9.624, 8.442], [5.341, 8.984, 8.179], [10.031, 4.957, 6.12], [2.644, 0.413, 11.118], [1.696, 6.51, 6.268], [1.308, 1.352, 11.098], [3.754, 8.367, 10.606], [1.726, 2.789, 11.717], [3.284, 7.019, 8.304], [5.412, 4.876, 8.175], [2.357, 9.388, 14.625], [0.65, 1.621, 9.638], [6.701, 4.848, 11.041], [1.871, 3.975, 6.858], [5.495, 6.822, 12.371], [6.883, 3.196, 5.894], [0.994, 1.431, 15.239], [8.657, 1.329, 15.636], [3.531, 8.483, 6.167], [4.478, 3.805, 11.998], [0.426, 2.668, 5.134], [4.349, 8.344, 16.543], [5.512, 3.273, 8.289], [0.095, 1.511, 8.121], [10.362, 6.245, 11.165], [8.146, 0.055, 12.333], [2.228, 5.371, 10.488], [9.01, 1.327, 17.19], [6.562, 4.777, 5.765], [8.093, 2.787, 15.246], [3.748, 3.689, 15.35], [8.538, 10.16, 9.134], [9.449, 0.382, 8.024], [4.343, 6.039, 6.089], [8.344, 2.953, 5.286], [6.946, 0.724, 11.46], [5.449, 2.833, 9.809], [5.548, 10.44, 11.72], [0.892, 5.282, 6.96], [4.426, 1.811, 6.047], [4.299, 2.592, 7.47], [5.72, 2.302, 5.199], [7.319, 2.223, 23.565], [9.115, 5.834, 18.538], [2.066, 1.079, 23.984], [0.301, 8.494, 19.812], [3.818, 2.23, 23.565], [7.698, 9.69, 18.195], [1.879, 0.778, 18.611], [2.063, 6.333, 23.992], [0.315, 3.483, 21.986], [9.066, 8.772, 23.934], [9.119, 5.689, 16.455], [0.191, 7.181, 18.152], [3.734, 3.44, 19.795], [5.57, 1.079, 23.988], [3.657, 5.064, 18.513], [2.162, 2.192, 20.061], [0.21, 9.9, 18.395], [7.214, 3.26, 19.856], [7.859, 4.161, 18.19], [0.313, 6.008, 22.178], [3.813, 7.483, 23.562], [0.426, 3.398, 19.968], [9.066, 10.14, 22.456], [7.603, 4.432, 16.096], [7.341, 8.398, 19.848], [9.064, 4.436, 20.341], [5.411, 6.035, 18.586], [9.06, 7.289, 20.078], [9.063, 6.331, 23.995], [0.315, 2.226, 23.565], [5.567, 10.144, 22.46], [5.622, 1.708, 16.822], [5.565, 6.335, 23.992], [1.991, 9.887, 20.326], [6.902, 8.124, 14.694], [2.021, 4.732, 20.351], [7.318, 0.758, 22.167], [5.565, 3.521, 23.94], [9.067, 3.518, 23.948], [2.065, 10.146, 22.456], [2.062, 8.774, 23.928], [0.315, 8.734, 21.975], [7.316, 7.48, 23.564], [0.315, 0.761, 22.17], [9.065, 4.89, 22.473], [7.325, 3.48, 21.986], [5.562, 8.775, 23.934], [10.36, 1.638, 19.359], [3.816, 8.735, 21.976], [1.38, 1.23, 16.78], [1.864, 5.983, 18.341], [2.128, 7.442, 19.789], [5.388, 2.24, 19.605], [5.849, 0.516, 18.427], [1.952, 0.44, 14.382], [7.32, 8.73, 21.978], [3.815, 6.007, 22.179], [5.703, 9.889, 20.241], [3.819, 0.761, 22.172], [5.566, 4.895, 22.47], [2.068, 3.52, 23.94], [1.111, 3.026, 14.901], [0.36, 4.618, 18.394], [5.656, 4.713, 20.196], [0.314, 7.482, 23.562], [5.68, 4.476, 17.063], [3.776, 8.75, 19.833], [9.064, 1.074, 23.986], [9.044, 9.855, 20.316], [7.318, 6.007, 22.178], [2.063, 4.893, 22.469], [3.818, 3.483, 21.983], [3.861, 9.742, 11.755], [7.26, 6.874, 18.283], [10.421, 7.106, 15.535], [2.724, 4.282, 11.842], [1.586, 5.83, 16.237], [5.823, 6.802, 14.186], [6.692, 5.32, 14.591], [7.646, 1.406, 19.34], [5.444, 7.43, 20.041], [2.305, 5.139, 13.382], [9.132, 0.447, 18.724], [5.682, 9.175, 16.978], [0.205, 0.622, 12.026], [3.337, 2.64, 17.938], [4.566, 3.085, 16.754], [7.534, 9.049, 16.116], [3.908, 7.578, 17.952], [9.992, 8.59, 12.565], [2.149, 4.484, 15.04], [3.237, 9.353, 16.003], [1.166, 8.328, 14.928], [9.21, 8.345, 16.085], [9.963, 6.418, 13.893], [3.315, 9.038, 13.358]]}, "run_times": ["melt and quench of 2 cells with the learned potential PET-MAD, 64 runs (168 atoms): 2,078 to 5,121 s each on 4 vCPUs (AMD EPYC, Intel Xeon).", "r²SCAN relaxation, 128 runs (168 atoms): 101 to 669 s each on 16 vCPUs (AMD EPYC, Intel Xeon).", "HSE06 single point, 4 runs (168 atoms): 376 to 597 s each on 16 vCPUs (AMD EPYC)."]}